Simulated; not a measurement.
{"step": "cyclo[CCCH2CH2CCHCHCH2]* + O* → cyclo[CCCH2CHCCHCHCH2]* + OH*", "face": "Rh(211)", "about": "Part of a network of reactions for the thermal atomic layer deposition of Rh on itself. The slab was cut from the crystal at rev-vdW-DF2's lattice (a = 3.811 Å), and is 8.4 Å thick, with its lowest 50% of atoms held. It has (111) terraces three atoms wide, between (100) steps. In rev-vdW-DF2's tests of this slab with Cl, CO and an adatom, a finer k-mesh than the energies' moved an energy of adsorption by up to 0.02 eV (1.3%), a wider cell (where the site was the same) by 0.006 eV (0.4%), and more held layers by 0.03 eV (1.7%), where the percentages are of those energies' mean size. The clean slab has no moment in rev-vdW-DF2, but r²SCAN+rVV10 has a magnetic state that is 2 meV an atom lower, which isn't used.", "method": "Plane-wave PAW DFT in our DFT code. rev-vdW-DF2 made the structures and vibrations, from starts that learned potentials proposed, and r²SCAN+rVV10, optB88-vdW and RPBE are single points on those structures. optB88-vdW is close kin to rev-vdW-DF2, so their agreement shows little, and RPBE has no dispersion, so it binds large fragments too weakly. A star marks what is adsorbed. Each fragment is alone in its cell on a clean face, where a film that grows is crowded and rough. Energies are electronic, with no zero-point energy unless they say so. The slab is Rh72, with its lowest 36 atoms held, in a cell of 1.07 nm² by 25 Å, with a dipole correction. Its k-mesh is 2×2 shifted for structures and 3×3 for energies, which are extrapolated from a Gaussian smearing of 0.2 eV. Each energy had a search for lower electronic states. rev-vdW-DF2's also tested for a magnet, and the other methods have spin only where it found one. Wavenumbers are with the slab held still, so by the reduced mass the stretch of a bond to one of its atoms is too low, by up to about half where that atom is much the lighter. Reactants and products are each at their lowest found, and apart, from runs that aren't among those timed here. Atoms count as bonded within 1.22 times the sum of their covalent radii plus 0.1 Å, and hollows of different stacking aren't told apart.", "search": "The learned potential PET-MAD began 18 scans and 40 guesses with the bonds half made, and refined the lowest, which it also tried at 24 other places. Another learned potential climbed from 32 copies of the lowest tops. DFT tried 3 of the lowest paths, and a lower one may exist. Moves between sites and conformers are taken to be faster than the step. One calculator jumped between all these structures, which is the likely cause of any warning on its trajectory's energy.", "known_errors": ["Against 15 barriers of small molecules on Ru, Rh, Ir and NiAl, derived from measurements (three are those of functionals that match molecular beams, one of them RPBE), the mean absolute error was 0.41 eV (46% of the mean size) in rev-vdW-DF2, 0.50 (55%) in r²SCAN+rVV10, 0.35 (39%) in optB88-vdW and 0.16 (18%) in RPBE. On average rev-vdW-DF2 put the 7 from the gas 0.56 eV (77%) too low, the 5 splittings on the surface 0.29 eV (31%) too low and the 3 recombinations 0.28 eV (22%) too high. In rev-vdW-DF2, 29 differences between them of over 0.2 eV (0.87 on average) were 58% off, and 86% had the right sign. So rev-vdW-DF2 missed our pass mark (0.2 eV and 25%, with differences under 50% off and 85% right in sign). RPBE met it. Trends between faces are barely tested. No measured case had a halogen, a precursor or a large ligand, or was on Mo or a silicide.", "A random 162 steps were searched again on PET-MAD alone, about three times as hard and from another seed. In rev-vdW-DF2 its top was over 0.1 eV lower (about 14% of a typical barrier) in 24, and that much higher in 11. Only 10 of the lower ones were converged saddles that lead to the products, and those were at most 0.5 eV lower.", "As a test of the program alone, VASP made r²SCAN+rVV10 single points on the same structures for 1099 steps of smaller fragments without spin. Its barriers differed from our DFT code's by a mean 0.004 eV (0.6% of their mean size), and by at most 0.03."], "outcome": "The top is a saddle that was converged on DFT's forces, with a negative curvature along its mode. DFT relaxations from its two sides gave the structures before and after it. Those could stop at 0.05 eV/Å, so either may be a shelf and no true minimum.", "top_above_the_reactants_eV": {"rev-vdW-DF2": 1.25, "r²SCAN+rVV10": 1.32, "optB88-vdW": 1.28, "RPBE": 1.35, "range": "0.10 eV, 8% of their mean size (0.07 eV without RPBE)"}, "reaction_energy_eV": {"rev-vdW-DF2": -0.25, "r²SCAN+rVV10": -0.33, "optB88-vdW": -0.19, "RPBE": -0.15, "range": "0.18 eV, 78% of their mean size (0.14 eV without RPBE)", "signs": "agree"}, "rates": {"about": "By transition-state theory, at kT/h over the highest in free energy of the top and the two sides, with no tunnelling, diffusion or count of equivalent paths. Where two fragments meet, a constant is per site, and is to be multiplied by both coverages. The adsorbate's atoms vibrate harmonically on a rigid slab, with imaginary modes and those under 50 cm⁻¹ raised to that, which understates the entropy of what is loosely bound.", "°C": [200, 300, 400], "forward": {"rev-vdW-DF2_zero_point_change_to_the_top_eV": -0.16, "rev-vdW-DF2_prefactor_over_the_top_at_300_°C_per_s": "7.0e+12", "log10_rate_constant_per_s": {"rev-vdW-DF2": [1.2, 3.2, 4.7], "r²SCAN+rVV10": [0.4, 2.6, 4.2], "optB88-vdW": [0.8, 3.0, 4.5], "RPBE": [0.1, 2.4, 4.0], "range": [1.1, 0.8, 0.7], "range_without_RPBE": [0.8, 0.6, 0.5]}}, "backward": {"rev-vdW-DF2_zero_point_change_to_the_top_eV": -0.13, "rev-vdW-DF2_prefactor_over_the_top_at_300_°C_per_s": "5.4e+12", "log10_rate_constant_per_s": {"rev-vdW-DF2": [-1.9, 0.7, 2.5], "r²SCAN+rVV10": [-3.5, -0.7, 1.4], "optB88-vdW": [-1.7, 0.9, 2.7], "RPBE": [-1.9, 0.7, 2.5], "range": [1.8, 1.6, 1.3], "range_without_RPBE": [1.8, 1.6, 1.3]}}}, "in_rev-vdW-DF2": {"apart": {"cyclo[CCCH2CH2CCHCHCH2]*": "C to 2 Rh (×3); C to 1 Rh (×2)", "O*": "O to 2 Rh", "cyclo[CCCH2CHCCHCHCH2]*": "C to 2 Rh (×4); H to 1 Rh; C to 1 Rh (×2)", "OH*": "O to 2 Rh"}, "along_the_path": {"before": {"eV_against_the_top_on_the_structures_mesh": -1.2, "parting_C6–H7_Å": 1.11, "forming_H7–O17_Å": 2.72, "bonded": "C to 2 Rh (×3); C to 1 Rh (×2); O to 2 Rh"}, "top": {"eV_against_the_top_on_the_structures_mesh": 0.0, "parting_C6–H7_Å": 1.48, "forming_H7–O17_Å": 1.22, "bonded": "C to 2 Rh (×3); C to 1 Rh (×2); O to 2 Rh"}, "after": {"eV_against_the_top_on_the_structures_mesh": -0.72, "parting_C6–H7_Å": 2.91, "forming_H7–O17_Å": 0.98, "bonded": "C to 2 Rh (×2); C to 1 Rh (×3); O to 2 Rh"}}, "at_the_top": {"bonds_to_the_slab_Å": {"C1–Rh(s)": [2.08, 2.13], "C2–Rh(s)": [2.08, 2.11], "C9–Rh(s)": [2.01, 2.29], "C10–Rh(s)": [2.12], "C12–Rh(s)": [2.14], "O17–Rh(s)": [1.99, 2.03]}, "own_bonds_Å": {"C1–C2": 1.45, "C2–C3": 1.54, "C3–C6": 1.55, "C6–C9": 1.43, "C9–C10": 1.47, "C10–C12": 1.49, "C1–C14": 1.53, "C12–C14": 1.55, "H7–O17": 1.22}, "bader_charge_e": -1.12, "bader_charges_e": {"C1": -0.2, "C2": -0.2, "C3": 0.04, "C6": -0.14, "C9": -0.19, "C10": -0.1, "C12": -0.07, "C14": 0.04, "O17": -0.86}, "work_function_eV": {"clean": 5.15, "with_it": 4.69}, "d_band_centre_of_the_bonded_atoms_when_clean_eV": -1.72, "largest_move_of_a_slab_atom_Å": 0.16, "wavenumbers_cm-1": "1602i 124 150 181 206 244 284 290 324 343 374 388 415 428 465 509 515 553 625 688 710 761 803 832 847 897 927 945 972 1001 1035 1120 1139 1161 1187 1207 1225 1241 1260 1293 1307 1341 1386 1396 2854 2860 2882 2902 2937 2939 2964", "structure_Å": "C1 0.00 0.00 0.64; C2 -1.13 0.90 0.65; C3 -1.37 1.98 1.72; H4 -1.70 1.47 2.65; H5 -2.24 2.58 1.40; C6 -0.14 2.84 2.08; H7 -0.34 4.30 1.93; H8 0.14 2.72 3.14; C9 1.01 2.82 1.22; C10 2.32 2.26 1.58; H11 2.91 2.72 2.40; C12 2.39 0.78 1.46; H13 3.22 0.36 2.05; C14 1.10 -0.05 1.70; H15 1.42 -1.10 1.81; H16 0.67 0.26 2.68; O17 0.00 5.41 1.57; Rh(s) 0.67 -0.20 -1.32; Rh(s) -0.73 -1.91 0.04; Rh(s) -1.42 1.50 -1.33; Rh(s) -2.81 -0.22 0.02; Rh(s) 1.00 2.38 -0.74; Rh(s) 1.30 4.81 0.14; Rh(s) 3.46 3.15 0.02; Rh(s) 3.09 0.61 -0.56; Rh(s) -0.79 6.50 0.11"}}, "run_times": ["a search for a fragment's poses with the learned potential PET-MAD (88 atoms): 673 s on 16 vCPUs (AMD EPYC).", "a search for a step's saddles with the learned potential PET-MAD (89 atoms): 1,415 s on 16 vCPUs (Intel Xeon).", "rev-vdW-DF2 search for a saddle and its ends in our DFT code, with the learned potential PET-MAD choosing the steps, 2 runs (89 atoms): 1,268 to 1,638 s each on 16 vCPUs (AMD EPYC, Intel Xeon).", "rev-vdW-DF2 relaxation of a slab in our DFT code (72 atoms): 34 s on 16 vCPUs (AMD EPYC).", "rev-vdW-DF2 single point on a slab in our DFT code, with a search for lower electronic states, 3 runs (72 to 89 atoms): 25 to 390 s each on 16 vCPUs (AMD EPYC).", "r²SCAN+rVV10 single point on a slab in our DFT code, with a search for lower electronic states, 2 runs (72 to 89 atoms): 122 to 175 s each on 16 vCPUs (AMD EPYC).", "optB88-vdW single point on a slab in our DFT code, with a search for lower electronic states, 2 runs (72 to 89 atoms): 38 to 267 s each on 16 vCPUs (AMD EPYC, Intel Xeon).", "RPBE single point on a slab in our DFT code, with a search for lower electronic states, 2 runs (72 to 89 atoms): 29 to 49 s each on 16 vCPUs (AMD EPYC).", "searches for saddles and their ends with a learned potential, and not DFT (89 atoms): 24 s on one shared H100.", "rev-vdW-DF2 force constants of an adsorbate by finite differences in our DFT code, 3 runs (89 atoms): 827 to 1,091 s each on 16 vCPUs (AMD EPYC, Intel Xeon)."]}